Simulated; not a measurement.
{"formula": "LaBO3", "space_group": "Cmcm", "property": "orbital make-up of the electronic states", "method": {"name": "r²SCAN, with Löwdin's projections of the states", "program": "our DFT code", "known_error": "In our tests on 61 crystals, our DFT code and VASP agreed within 0.05 eV on a centre and 1 point on a share nine times in ten, but another choice of orbitals often changes a share by 10 to 60% of itself, and typically moves a centre by 0.1 eV, or by 0.3 for an early metal's d and 0.7 for a metal's p."}, "notes": ["Our DFT code projects the states on free atoms' orbitals, made orthogonal by Löwdin's method, and our own script averages over energy, so counts and shares are approximate.", "A shell's centre is the mean energy of the middle 80% of its filled states, over all its element's atoms, and its marks are the means around their 10% and 90% points. Its count includes its share of the bonds, so a formally empty shell has one too.", "What a shell has below the lowest energy that is counted, as in the 2s bands of N, O and F, is left out, so its count can be short.", "Energies are from the valence-band top, and states are counted down to −12 eV. A shell may have gaps between its marks, so its centre is a mean and needn't be a level. Weight in a distant band can pull a mark far out, and the centre too.", "The shares of the highest filled and the lowest empty state are means over any states that are degenerate with them. Those within 0.3 eV can differ, since a flatter band nearby can outweigh that state.", "The rest of the states lies in shells that aren't named, such as most elements' outer s, or in no orbital, as between the atoms. Most metals' empty p shells aren't projected on, so their neighbours' counts and shares take in part of that weight.", "The d shell of La is wide enough to take in part of the neighbours' states, so its weight in the filled states can be too high.", "The f shell of La is empty in the free atom, so its count is mixed in from other states, and its weight in the filled states depends much on the projection.", "r²SCAN puts the empty f levels of La too low, so their share of the lowest empty states can be too high.", "The remaining notes are on the crystal's structure and ground state.", "The gap in r²SCAN is typically 20 to 30% too narrow, by our tests."], "values": {"filled_shells": {"La 5d": {"electrons_per_atom": 1.1, "centre_eV": -2.4, "lower_mark_eV": -5.1, "upper_mark_eV": -0.8}, "La 4f": {"electrons_per_atom": 0.2, "centre_eV": -1.4, "lower_mark_eV": -4.4, "upper_mark_eV": -0.4}, "B 2p": {"electrons_per_atom": 1.0, "centre_eV": -4.87, "lower_mark_eV": -7.1, "upper_mark_eV": -2.7}, "O 2p": {"electrons_per_atom": 4.8, "centre_eV": -2.22, "lower_mark_eV": -5.8, "upper_mark_eV": -0.5}}, "shares_within_0.3_eV_of_the_valence_band_top_percent": {"O 2p": 93, "La 4f": 3, "La 5d": 2, "the rest": 2}, "shares_within_0.3_eV_of_the_conduction_band_bottom_percent": {"La 4f": 54, "La 5d": 37, "O 2p": 5, "the rest": 4}, "shares_of_the_highest_filled_state_percent": {"O 2p": 94, "La 4f": 4, "the rest": 2}, "shares_of_the_lowest_empty_state_percent": {"La 5d": 50, "La 4f": 40, "O 2p": 6, "B 2p": 1, "the rest": 4}}, "structure": {"cell": {"a": 11.957, "b": 6.905, "c": 9.17}, "sites": [["La", "4a", 0, 0, 0], ["La", "8e", 0.3287, 0, 0], ["B", "4c", 0, 0.4323, 0.25], ["B", "8g", 0.1155, 0.7805, 0.25], ["O", "4c", 0, 0.869, 0.25], ["O", "8f", 0, 0.3244, 0.114], ["O", "8g", 0.1028, 0.5628, 0.25], ["O", "16h", 0.1702, 0.1637, 0.6147]], "relaxed_in": "r²SCAN", "starting_structure": "a calculated one from the Alexandria database"}, "ground_state": {"method": "r²SCAN", "program": "our DFT code", "energy_above_hull_meV_per_atom": 27, "magnetic_order": "none"}, "notes_on_the_results": {"notes": ["The remaining notes are on the crystal's structure and ground state.", "The crystal lies 27 meV per atom above another structure of this formula, a measured one (COD 2208746) in space group Pnma."]}, "run_times": {"this_property": ["Our DFT code, r²SCAN single point with density of states (30 atoms, 75 k-points, 600-point k-mesh for the density of states): 43 s on 16 vCPUs (AMD EPYC)."]}}